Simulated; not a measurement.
{"what": "the F 1s, Si 2p and O 1s XPS lines at a defect", "defect": "a dangling bond on Si, backed by three Si", "passivant": "F", "place": "1.0 Å into the Si from interface 2, Si(001) under Si₂N₂O", "stack": "Si₂N₂O on Si(001)", "series": ["XPS lines: F on the dangling bonds in a stack of Si₂N₂O on Si(001)"], "model": "The clean cell has 244 atoms and is 11.5 × 11.5 Å in the plane. It repeats 18 Å of Si and 10 Å of amorphous Si₂N₂O, with no vacuum. In the plane the Si has r²SCAN's lattice constant (a = 5.444 Å). The film is one small, fully bonded network of about 2.9 g/cm³, which stands in for the glass. The channel's atoms with one, two and three bonds to O or N number 2, 6 and 1 at interface 1, and 2, 6 and 1 at interface 2. The cell is one of 48 networks that were annealed by switching bonds under a model of springs, with eight H atoms on chosen sorts of site. The learned potential PET-MAD relaxed the lowest, and r²SCAN chose among eight for a low energy, a clean gap, a small field in the channel and a usual density. The first choice broke bonds as it aged, and this is a later one. The cell was aged until 47 anneals and pushes with PET-MAD proposed nothing that r²SCAN put 0.01 eV lower. r²SCAN then relaxed its atoms and its period. A real interface has many local structures, and this is only one.", "method": "XPS binding energies by ΔSCF in VASP 6.6.1, with plane waves to 420 eV and PAW potentials, in the screened hybrid HSE06, the meta-GGA r²SCAN and the GGA PBEsol, each self-consistent. A binding energy is the total energy with one core electron taken from one atom, less the ground state's, with the atoms held. The valence electrons relax about the hole. The hole is spherical and has no spin, and the other core electrons are frozen, so there are no multiplets, spin–orbit splittings, satellites or widths. The structures were relaxed beforehand in our DFT code's HSE06. The runs have the one k-point (¼, ¼, ¼). The electron leaves the cell, and the hole's periodic images are removed by this study's own solution of Komsa and Pasquarello's model, with the layers' calculated optical permittivities. That leaves a lone hole at its nearest interface, with the thick layer on each side going on for ever, and with any layer of under 8.5 Å between them as it is. No layer has free carriers. The defect has the lowest form that a search found near its site, from starts that were built by rule or proposed by learned potentials. It's named as it was built, and its bonds show what it became. Only a few of the added and near atoms have a hole. Most near ones were picked for a bond to an added atom or for the largest change of their potential in our DFT code, so they aren't typical. Each charge has the spin that a search for lower electronic states found in our DFT code, and keeps it with the hole. Of the charges that stayed at the defect, those given are up to three that HSE06 has lowest as the Fermi level crosses the gap of Si, with the one at its top, and the neutral one of a bare O vacancy. None under −4 was tried, and those over +4 only for some impurities and added protons. The defect's own images are removed by that model too, with static permittivities, and its cell is lined up with the clean stack at the far atoms. The PAW files are F, H, N, O and Si_GW. VASP's warning from BRMIX comes once, as a charged cell's run starts from neutral atoms' densities, and is harmless there. Where mixing didn't settle, a run went on by direct minimisation, and any error from FEXCP is that first try's.", "known_errors": "Against measurements, this study's HSE06 values (r²SCAN's at metals) were off on average by 0.32 eV (28.4%) in 55 shifts of atoms at interfaces or defects (with the right sign in 50 of the 51 of 0.3 eV or more), 0.33 eV (12.1%) in 16 shifts between layers (with the right sign in 16 of the 16 of 0.3 eV or more) and 0.42 eV (42% of a typical shift of 1 eV) in 38 lines counted from another element's or from a metal's Fermi level. Our marks are 25% with nine right signs in ten for each of the first two groups, and 0.5 eV for the third. By those, the first misses. Without GeO₂'s values, whose miss led us to change Ge's PAW file, the first group was 0.29 eV (26.6%) off, and the first misses. 49 more measured values have no calculated one. A measured peak's assignment to a bonding is itself often inferred, and some were measured on another shell, as Ga's and Ge's 3d. Of the shifts in the first two groups, Si's 36 were 0.20 eV (10.8%) off; O's 12 were 0.50 eV (32.1%) off. As a test of the frozen core, HSE06's shifts between gas molecules were set against all-electron ΔSCF in PySCF: F 1s was, on average over 9 shifts, 0.05 eV (3%) off, mostly too large; Si 2p was, on average over 5 shifts, 0.26 eV (12%) too large; O 1s was, on average over 15 shifts, 0.02 eV (1%) off. In r²SCAN, a cell of twice the area moved six shifts in three clean stacks by up to 0.04 eV (4% of a shift of 1 eV), and a 4 × 4 mesh of k-points by up to 0.01. A shift between two layers includes this model's interface dipole. Its error can only be judged from the band offsets, which have the functional's own error too. Over this study's defects the size checks average 0.02, 0.03 and 0.07 eV at charges 0, ±1 and ±2 (about 9, 3 and 6% of the initial-state changes), though far-reaching forms have none. At ±3 and ±4, where few have one, the correction for the defect's images averages 0.4 eV (25%). No higher charge has one, so those are the least sure. ", "conventions": "A shift is positive where the binding energy is higher, and counts from a layer's mean line in the clean stack: Si 2p from that of the Si and O 1s from that of the amorphous Si₂N₂O. A mean line is that of the layer's regular inner atoms, with their mean initial state and the mean screening of up to three of them. A shift's initial-state part is that of the core's Kohn–Sham level in the ground state, and its final-state part is the rest, which comes from how the hole is screened. Each binding energy is calculated as a difference from the same line in a gas, and put on an absolute scale by the measured F 1s at 694.23 eV in HF (as given in Huang, J. Chem. Theory Comput., 20, 7990, 2024), Si 2p at 107.3 eV in SiH₄ (as given in Ozaki, arXiv:1607.05544, 2016) and O 1s at 539.9 eV in H₂O (as given in Huang, J. Chem. Theory Comput., 20, 7990, 2024). A shift uses no measured value. The valence edge of Si is its bulk's, at the layer's middle in the clean stack, in each functional's own bands, and a crystal's includes spin–orbit coupling. Its distance from this cell's last filled level is our DFT code's, with r²SCAN's for PBEsol. A measurement from the Fermi level is higher by that level's height over the edge. An IAO charge is an atom's charge in our DFT code's intrinsic atomic orbitals, in HSE06, without the hole. Atoms keep their numbers in the clean stack. A depth counts from the plane that divides two layers, which an interface's own atoms can lie on either side of. Both interfaces are Si(001) under Si₂N₂O. Added atoms follow the last. A change is an atom's binding energy with the defect, less its own in the clean stack. Places in Å count from the defect's centre, with z across the layers.", "mean_lines_of_the_clean_stack": [{"line": "Si 2p", "layer": "Si", "inner_atoms": 81, "of_which_a_hole_counts_in_the_mean": 1, "shift_eV": "the zero", "Si 2p binding energy from the valence edge of Si, eV": {"HSE06": 99.16, "r²SCAN": 99.3, "PBEsol": 99.62}, "standard_deviation_of_their_initial_state_shifts_in_PBEsol_eV": 0.12, "slope_of_the_layer's_initial_state_shifts_along_z_in_PBEsol_eV_per_nm": -0.03, "part of the line that is screening by the other layers, in the continuum model, eV": 0.02}, {"line": "Si 2p", "layer": "amorphous Si₂N₂O", "inner_atoms": 18, "of_which_a_hole_counts_in_the_mean": 3, "shift_eV": {"HSE06": 2.82, "r²SCAN": 2.94, "PBEsol": 2.61}, "Si 2p binding energy from the valence edge of Si, eV": {"HSE06": 101.98, "r²SCAN": 102.24, "PBEsol": 102.23}, "standard_deviation_of_their_initial_state_shifts_in_PBEsol_eV": 0.3, "slope_of_the_layer's_initial_state_shifts_along_z_in_PBEsol_eV_per_nm": 0.22, "part of the line that is screening by the other layers, in the continuum model, eV": -0.16}, {"line": "O 1s", "layer": "amorphous Si₂N₂O", "inner_atoms": 5, "of_which_a_hole_counts_in_the_mean": 3, "shift_eV": "the zero", "O 1s binding energy from the valence edge of Si, eV": {"HSE06": 531.49, "r²SCAN": 531.83, "PBEsol": 531.99}, "standard_deviation_of_their_initial_state_shifts_in_PBEsol_eV": 0.11, "slope_of_the_layer's_initial_state_shifts_along_z_in_PBEsol_eV_per_nm": 0.22, "part of the line that is screening by the other layers, in the continuum model, eV": -0.15}], "the_same_atoms_in_the_clean_stack": [{"atom": "Si8", "place": "1.0 Å into the Si from interface 2", "bonds_angstrom": {"H120": 1.474, "Si16": 2.363, "Si17": 2.378, "Si2": 2.437}, "iao_charge": 0.11, "Si 2p shift, eV": {"HSE06": 0.17, "r²SCAN": 0.18, "PBEsol": 0.13}, "parts_of_PBEsol's_shift_eV": {"initial_state": -0.04, "final_state": 0.17}}, {"atom": "O244", "place": "1.8 Å into the amorphous Si₂N₂O from interface 2", "bonds_angstrom": {"Si205": 1.625, "Si208": 1.626}, "bond_angles_degrees": [128], "iao_charge": -0.91, "O 1s shift, eV": {"HSE06": 0.58, "r²SCAN": 0.57, "PBEsol": 0.52}, "parts_of_PBEsol's_shift_eV": {"initial_state": 0.6, "final_state": -0.08}}], "with_the_defect": [{"charge": "0", "net_spin_moment_mu_B": 0, "Fermi levels at which our DFT code's HSE06 has it lowest of the charges that stayed at the defect, in eV over the valence edge of Si where that layer comes nearest, in a gap of 1.13 eV": [0.0, 1.13], "place": "0.3 Å into the Si from interface 2", "new_bonds_angstrom": {"Si8–F245": 1.61}, "atoms_with_a_hole": [{"atom": "F245", "which": "added", "place": "0.5 Å into the amorphous Si₂N₂O from interface 2", "bonds_angstrom": {"Si8": 1.61}, "iao_charge": -0.53, "F 1s binding energy from the valence edge of Si, eV": {"HSE06": 685.06, "r²SCAN": 685.44, "PBEsol": 685.52}}, {"atom": "Si8", "which": "bonded to the added F", "place": "1.1 Å into the Si from interface 2", "bonds_angstrom": {"F245": 1.61, "Si16": 2.36, "Si17": 2.379, "Si2": 2.439}, "iao_charge": 0.6, "Si 2p shift, eV": {"HSE06": 1.24, "r²SCAN": 1.24, "PBEsol": 1.11}, "parts_of_PBEsol's_shift_eV": {"initial_state": 0.82, "final_state": 0.29}, "change_eV": {"HSE06": 1.07, "r²SCAN": 1.06, "PBEsol": 0.98}, "parts_of_PBEsol's_change_eV": {"initial_state": 0.86, "final_state": 0.12}}, {"atom": "O244", "which": "3.0 Å from the defect's centre", "place": "1.8 Å into the amorphous Si₂N₂O from interface 2", "bonds_angstrom": {"Si205": 1.615, "Si208": 1.622}, "bond_angles_degrees": [130], "iao_charge": -0.91, "O 1s shift, eV": {"HSE06": 0.47, "r²SCAN": 0.47, "PBEsol": 0.42}, "parts_of_PBEsol's_shift_eV": {"initial_state": 0.41, "final_state": 0.01}, "change_eV": {"HSE06": -0.12, "r²SCAN": -0.11, "PBEsol": -0.1}, "parts_of_PBEsol's_change_eV": {"initial_state": -0.19, "final_state": 0.09}}], "near_atoms_angstrom": {"F245": [-0.18, 0.08, -0.78], "Si8": [0.18, -0.08, 0.78], "Si2": [2.61, -0.14, 0.63], "Si16": [-0.59, 1.81, 1.97], "Si17": [-0.72, -2.03, 1.8], "O244": [-1.46, -1.5, -2.15], "O240": [-3.0, -0.4, -0.23], "Si208": [-2.6, -0.41, -1.79], "O242": [0.12, 2.39, -2.11], "O226": [-2.22, 1.07, -2.3], "N144": [3.24, -0.46, -0.97], "Si181": [-1.08, 1.92, -3.1], "Si192": [2.76, -1.14, -2.49], "Si19": [1.31, 1.86, 3.32], "Si10": [3.11, 1.92, 1.74], "Si20": [1.14, -2.11, 3.3], "N160": [2.13, 0.08, -3.53], "Si11": [3.15, -1.92, 2.08], "Si205": [-1.11, -2.21, -3.56]}, "PBEsol's initial-state changes of the near atoms' lines, with no hole, eV": {"Si8 2p": 0.86, "Si2 2p": -0.02, "Si16 2p": -0.02, "Si17 2p": -0.02, "O244 1s": -0.19, "O240 1s": -0.02, "Si208 2p": -0.06, "O242 1s": -0.1, "O226 1s": -0.1, "N144 1s": 0.02, "Si181 2p": -0.04, "Si192 2p": 0.0, "Si19 2p": 0.04, "Si10 2p": 0.03, "Si20 2p": 0.04, "N160 1s": -0.04, "Si11 2p": 0.01, "Si205 2p": -0.08}}], "agreement_of_the_functionals_on_the_changes": {"margin": 0.1, "all methods": {"on_each_atom's_sign": {"agree": 1, "disagree": 0, "too_close_to_tell": 1}, "on_each_pair's_order": {"agree": 1, "disagree": 0}}, "r²SCAN against HSE06": {"on_each_atom's_sign": {"agree": 2, "disagree": 0}, "on_each_pair's_order": {"agree": 1, "disagree": 0}, "mean_difference": 0.0, "mean_absolute_difference_as_percent_of_the_mean_size": 1.7, "mean_absolute_difference_in_changes_between_atoms_as_percent_of_their_mean_size": 1.7}, "PBEsol against HSE06": {"on_each_atom's_sign": {"agree": 1, "disagree": 0, "too_close_to_tell": 1}, "on_each_pair's_order": {"agree": 1, "disagree": 0}, "mean_difference": -0.035, "mean_absolute_difference_as_percent_of_the_mean_size": 9.2, "mean_absolute_difference_in_changes_between_atoms_as_percent_of_their_mean_size": 9.2}}, "median minutes for one hole on 32 CPUs, with each functional starting from the last one's orbitals": {"PBEsol": 3.6, "r²SCAN": 4.8, "HSE06": 18.2}, "run_times": ["single points of the ground state in VASP, in PBEsol, then r²SCAN, then HSE06, 2 runs (244 atoms): 1,210 to 2,031 s each on 32 vCPUs (AMD EPYC).", "single points with a core hole in VASP, in PBEsol, then r²SCAN, then HSE06, 12 runs (244 atoms): 1,177 to 2,013 s each on 32 vCPUs (AMD EPYC, Intel Xeon)."]}